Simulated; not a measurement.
{"formula": "SrCa3Pt2", "space_group": "Pmc2_1", "property": "plasma frequency and Fermi velocity", "method": {"name": "r²SCAN", "program": "The DFT code and BoltzTraP2 26.3.1", "known_error": "In our tests on 28 metals, its plasma frequencies missed the measured ones by 13% in the median and were mostly too high, most of all in the magnets Fe and FeSn, at 1.7 and 2.6 times the measured."}, "notes": ["BoltzTraP2 interpolated the bands from 300 irreducible k-points. The sums over the Fermi surface are at 300 K, without spin–orbit coupling. The plasma frequency is Drude's, unscreened. All electrons are taken to have one mean free path λ, which isn't calculated. Correlations that make electrons heavier are left out."], "structure": {"cell": {"a": 4.519, "b": 9.19, "c": 7.841}, "sites": [["Sr", "2a", 0, 0.0822, 0], ["Ca", "2a", 0, 0.3225, 0.3788], ["Ca", "2b", 0.5, 0.1894, 0.6686], ["Ca", "2b", 0.5, 0.4211, 0.0508], ["Pt", "2a", 0, 0.3751, 0.7586], ["Pt", "2b", 0.5, 0.1317, 0.2898]], "relaxed_in": "r²SCAN", "starting_structure": "a calculated one from the Alexandria database"}, "values": {"plasma_frequency_eV": 2.49, "rms_fermi_velocity_1e5_m_per_s": 4.53, "resistivity_times_mean_free_path_1e-16_ohm_m2": 37.6, "lowest_plasma_frequency_eV": 2.48, "highest_plasma_frequency_eV": 2.51, "resistivity_times_mean_free_path_along_best_axis_1e-16_ohm_m2": 36.7, "resistivity_times_mean_free_path_along_worst_axis_1e-16_ohm_m2": 38.7}, "ground_state": {"method": "r²SCAN", "program": "dft", "energy_above_hull_meV_per_atom": 11, "magnetic_order": "none"}, "notes_on_the_results": {"notes": ["The plasma frequency is 2.51 eV along a, 2.49 along b and 2.48 along c, with a root mean square of 2.49. On their own k-mesh, these sums have 0.31 states per eV and atom at the Fermi level.", "The resistivity times λ is 36.7 × 10⁻¹⁶ Ω m² along b, 37.4 along a and 38.7 along c, with a harmonic mean of 37.6."]}, "run_times": {"this_property": ["r²SCAN single point with band energies, 5 runs (12 atoms, 144 k-points): from 19 s (bands at 54 k-points) to 35 s (bands at 320 k-points) on 16 vCPUs (AMD EPYC), summing to 2.2 min.", "BoltzTraP2, band interpolation and Boltzmann transport, 3 runs (12 atoms, 6 bands): from 3 s (54 irreducible k-points) to 3 s (300 irreducible k-points) on 4 vCPUs (AMD EPYC), summing to 9 s.", "Together these used 36 vCPU-minutes."]}}